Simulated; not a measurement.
{"formula": "K2CeCu2S4", "space_group": "C2/m", "property": "Bader charges", "method": {"name": "r²SCAN, with Bader's analysis of the density", "program": "our DFT code", "known_error": "In our tests on over 100 crystals, our DFT code's and VASP's mean charges of an element differed by 0.01 e in the median, and by about 0.3 e at most, in perchlorates, where our DFT code's match a calculation with all the electrons."}, "notes": ["Sites are numbered by element in the order of the structure's list, and are given only where an element's atoms differ by 0.05 e or more.", "A Bader charge is not an oxidation state: in a salt it's usually smaller, and in an alloy it also counts how the atoms share the space.", "Our own script averages the atoms' charges, and gives any maximum of the density on a bond between two like atoms of a non-metal or metalloid to those atoms.", "The remaining notes are on the crystal's structure and ground state.", "r²SCAN leaves the 4f electron of trivalent Ce at the Fermi level, which can make an insulator a metal. A partly filled 4f shell has several states in r²SCAN, and a calculation can end in one that is up to 0.1 eV per atom above the lowest.", "r²SCAN puts Cu's and Ag's filled d levels too high, so such a compound's gap is typically 0.6 to 1.1 eV too narrow, and can close."], "caution": "The crystal's structure or ground state is in some doubt; see the notes after the results.", "structure": {"cell": {"a": 14.415, "b": 3.968, "c": 7.553, "beta": 110.12}, "sites": [["K", "4i", 0.1363, 0, 0.563], ["Ce", "2a", 0, 0, 0], ["Cu", "4i", 0.3202, 0, 0.0141], ["S", "4i", 0.2014, 0, 0.1705], ["S", "4i", 0.4778, 0, 0.2353]], "relaxed_in": "r²SCAN", "starting_structure": "a calculated one from the Materials Project"}, "values": {"mean_charges_e": {"K": 0.82, "Ce": 1.9, "Cu": 0.48, "S": -1.12}, "charges_of_unlike_sites_e": {"S1": -1.09, "S2": -1.16}, "mean_basin_volumes_Å3": {"K": 21.1, "Ce": 18.2, "Cu": 13.2, "S": 29.0}}, "ground_state": {"method": "r²SCAN", "program": "our DFT code", "energy_above_hull_meV_per_atom": 0, "magnetic_order": "none"}, "notes_on_the_results": {"notes": ["The remaining notes are on the crystal's structure and ground state.", "Its Ce comes out tetravalent, with no moment, which is doubtful in a compound without N, O, F or Cl: in our tests Ce was trivalent in all 30 such compounds that had a gap and a measured structure, though most of their formulas ask for that. So the real crystal, if it exists, may have moments on Ce, and then a narrower gap or none, whatever the method's usual error."]}, "run_times": {"this_property": ["Our DFT code, r²SCAN single point with Bader charges (9 atoms, 200 k-points): 67 s on 4 vCPUs (Intel Xeon)."]}}